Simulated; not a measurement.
{"material": "amorphous SiO₂/largely crystalline HfO₂ with an oxide layer of 50% Cs and 50% Tl", "family": "dipole layers between amorphous silica and largely crystalline hafnia", "design": {"dopant": "Tl", "codopant": "Cs", "share": 50}, "added_cations_1e14_per_cm2": {"Cs": 3.63, "Tl": 3.63}, "method": "Learned potentials made this structure. NEP89 quenched the two films, and PET-MAD relaxed them, and then, with every mass set to 25 u, melted the middle of the stack at 5000 K, held it at 3200 K for 4.5 ps, cooled it to 1400 K in 9 ps and then to 100 K, and relaxed it. r²SCAN at 500 eV (PAW, Γ point, dipole correction) then relaxed it for up to 12 steps, towards 0.12 eV/Å. Atoms tagged 0 stayed where the potentials put them, and those tagged 2 moved as one body. The undoped stacks' and crystalline oxides' values were calculated beforehand in the DFT code, with the same PAW files. A threshold shift is the vacuum step of a blank, which is the same stack with a layer of HfO₂, less this stack's.", "check_against_measurements": "This method missed its check: for six elements, differences between mean shifts were 0.32 V off, where 0.25 was allowed and predicting no change gives 0.44. That supports a large change's direction, and not its size. The other quantities are unchecked. No measured shift was compared for Cs. No measured shift was compared for Tl.", "limits": "There is no silicon channel, gate metal or fixed charge, and the layer was put at the interface by hand. The potentials have no explicit long-range electrostatics. PET-MAD's energies favour large dipoles more than r²SCAN's do, so it probably exaggerates differences between layers. The slab's free faces can set its gap. The melt's height is fixed by an assumed volume for each oxide, which the added thickness mostly repeats.", "note": "This is one small glass. Its step scatters from glass to glass by 0.6 to 1.2 V, depending on the layer, so only the mean of many is a prediction. A state's shares are as the DFT code divides it among the atoms, and another division would give other shares.", "zero_of_the_shifts": "The blank only adds HfO₂ to HfO₂, which should shift nothing, yet its vacuum step lies 0.26 ± 0.05 V from that of the stack with no layer, for an unknown cause. So the zero of these shifts is unsure by about that much, and those from the blank were mostly more negative than the measured ones.", "threshold_shift_of_all_cells_V": {"mean": -1.722, "standard_error": 0.103, "cells": 122, "mean_from_the_stack_with_no_layer": -1.457}, "r2SCAN": {"vacuum_step_hafnia_less_silica_eV": -0.622, "slab_gap_eV": 3.654, "highest_filled_state_shares": {"O": 0.73, "Si": 0.01, "Hf": 0.04, "Cs": 0.01, "Tl": 0.21}, "lowest_empty_state_shares": {"O": 0.34, "Si": 0.03, "Hf": 0.01, "Cs": 0.07, "Tl": 0.54}, "threshold_shift_V": -0.744, "largest_force_left_eV_per_angstrom": 0.088, "dopants": {"Cs": {"effective_coordination_number": 5.36, "oxygen_bond_angstrom": 3.086, "share_of_its_oxygens_on_Si": 0.55, "share_of_its_oxygens_on_Hf": 0.7}, "Tl": {"effective_coordination_number": 4.13, "oxygen_bond_angstrom": 2.643, "share_of_its_oxygens_on_Si": 0.62, "share_of_its_oxygens_on_Hf": 0.5}}, "Si_O_Si_bridges": 44, "oxygens_on_one_Si": 8, "O_O_bonds": 0}, "structure_from_the_learned_potentials": {"cell_angstrom": [10.5, 10.5, 30.0], "elements": "O O O O O Si Si O Si Si Si Si O O O O O O Si O O O Si O Si Si O Si Si O O O O O O Si O O O O Si O O O O Si Si Si O O O Si Si Si O O O O O O O Si O O O Si O O Si Si O O Hf O O O Hf Hf O O O O Hf O O Hf O O Hf O Hf O O O Hf O O O O O Hf Hf O O O O O O O Hf O O O O O O O Hf Hf Hf Hf O O O O O Hf O O Hf Hf O O Hf Hf O O Hf Hf O Hf Hf O O O O Cs Tl Tl Cs Tl O Cs Tl Cs O", "tags": "000111011101001011000011101100111010001100010100101011000010011110001111122112112121112111222211122221122222211211121122211122222212112112111221111111111111", "positions_angstrom": [[0.65, 7.372, 8.764], [7.923, 1.244, 8.993], [8.606, 9.774, 5.98], [2.123, 3.409, 12.823], [3.992, 7.766, 9.794], [8.169, 6.578, 10.025], [7.054, 9.508, 6.422], [5.883, 1.479, 12.078], [7.892, 2.846, 9.351], [4.6, 5.292, 12.878], [3.577, 5.791, 7.355], [6.469, 7.547, 12.39], [9.646, 9.429, 8.288], [1.666, 3.479, 5.428], [9.016, 7.953, 10.283], [0.365, 2.667, 7.526], [0.83, 5.189, 14.538], [1.693, 6.746, 10.969], [6.63, 6.561, 7.158], [2.725, 1.775, 7.049], [2.504, 6.864, 6.756], [7.392, 6.573, 8.602], [2.227, 2.848, 11.292], [1.579, 1.347, 11.428], [5.389, 2.783, 11.336], [6.426, 0.661, 8.73], [5.365, 10.475, 9.813], [10.143, 4.165, 10.766], [10.016, 9.482, 6.719], [9.395, 3.806, 5.655], [9.126, 2.958, 10.39], [9.344, 5.441, 10.144], [5.494, 8.692, 11.689], [0.58, 0.2, 6.536], [3.787, 2.777, 10.835], [1.262, 1.297, 7.539], [8.175, 3.65, 7.968], [7.003, 2.709, 5.729], [6.44, 3.168, 10.074], [3.892, 5.631, 11.455], [0.353, 3.848, 6.379], [1.536, 0.612, 8.968], [5.041, 6.431, 7.446], [3.148, 9.914, 10.906], [3.737, 4.37, 6.609], [4.005, 4.553, 15.904], [5.783, 1.675, 6.038], [3.136, 2.977, 6.044], [10.183, 4.301, 12.385], [4.432, 2.27, 5.311], [7.542, 8.289, 13.282], [7.929, 3.869, 6.382], [3.052, 6.414, 10.236], [1.745, 0.062, 10.462], [6.676, 9.743, 7.995], [6.801, 7.912, 6.253], [5.627, 1.62, 7.672], [6.175, 0.134, 5.596], [3.813, 5.018, 14.316], [0.434, 5.36, 6.996], [0.163, 8.031, 6.303], [10.288, 8.544, 9.471], [0.56, 9.446, 10.593], [5.464, 3.963, 12.504], [5.531, 6.558, 13.295], [0.928, 6.899, 7.209], [2.892, 5.455, 8.786], [7.207, 5.324, 6.271], [4.54, 9.179, 10.461], [0.76, 3.901, 13.583], [1.178, 3.727, 10.372], [5.515, 4.013, 16.063], [1.623, 0.72, 20.481], [1.552, 0.186, 22.676], [10.296, 8.291, 24.686], [4.351, 4.183, 19.432], [10.098, 4.271, 16.059], [3.3, 1.602, 23.16], [10.38, 6.786, 20.963], [7.072, 4.002, 20.401], [6.801, 0.233, 24.631], [0.106, 9.511, 20.407], [10.298, 6.851, 23.163], [6.858, 9.369, 20.274], [7.068, 1.519, 20.974], [8.144, 5.62, 20.592], [5.048, 7.966, 22.872], [3.366, 6.988, 20.997], [1.533, 8.084, 20.65], [6.792, 2.516, 18.518], [5.049, 9.439, 24.261], [8.56, 5.437, 22.677], [3.299, 0.233, 24.632], [8.546, 7.963, 22.875], [5.42, 2.598, 20.165], [3.266, 1.826, 20.994], [8.276, 4.528, 15.508], [6.795, 8.292, 24.689], [5.048, 2.717, 22.869], [6.8, 5.482, 24.632], [5.049, 4.188, 24.26], [0.145, 5.718, 19.038], [7.276, 1.551, 15.679], [10.302, 5.482, 24.636], [3.299, 5.484, 24.634], [3.3, 8.293, 24.687], [8.56, 0.186, 22.677], [1.551, 5.436, 22.677], [10.301, 0.231, 24.634], [3.51, 5.981, 19.016], [1.721, 7.142, 18.905], [8.549, 2.714, 22.874], [3.0, 3.329, 16.384], [9.703, 4.239, 20.123], [0.139, 2.798, 14.612], [1.548, 7.964, 22.876], [1.52, 1.495, 18.654], [7.225, 3.157, 16.657], [3.297, 6.853, 23.162], [6.796, 6.853, 23.163], [1.549, 9.438, 24.262], [4.889, 7.468, 18.894], [6.615, 6.88, 21.084], [4.457, 1.643, 18.678], [5.054, 0.19, 22.676], [10.301, 3.042, 24.684], [8.549, 9.437, 24.262], [6.797, 3.043, 24.685], [1.552, 2.714, 22.872], [1.551, 4.188, 24.261], [8.653, 10.232, 20.622], [3.301, 3.042, 24.686], [8.684, 6.355, 18.885], [2.9, 2.864, 18.356], [6.798, 1.604, 23.161], [1.868, 4.537, 18.922], [0.091, 5.841, 17.069], [8.552, 4.188, 24.261], [5.241, 8.29, 20.605], [10.103, 1.5, 20.984], [8.602, 2.612, 19.653], [10.3, 1.601, 23.16], [5.05, 5.438, 22.675], [9.221, 3.153, 17.596], [8.684, 0.652, 18.925], [2.836, 9.584, 20.352], [4.27, 1.207, 14.407], [6.263, 0.068, 17.793], [0.289, 7.355, 12.649], [1.946, 7.591, 15.809], [7.898, 2.779, 13.394], [7.088, 6.551, 11.217], [10.045, 0.43, 16.423], [7.999, 10.315, 12.065], [6.952, 7.063, 16.333], [3.76, 5.77, 16.963]]}, "structure_after_r2SCAN": {"cell_angstrom": [10.5, 10.5, 30.0], "elements": "O O O O O Si Si O Si Si Si Si O O O O O O Si O O O Si O Si Si O Si Si O O O O O O Si O O O O Si O O O O Si Si Si O O O Si Si Si O O O O O O O Si O O O Si O O Si Si O O Hf O O O Hf Hf O O O O Hf O O Hf O O Hf O Hf O O O Hf O O O O O Hf Hf O O O O O O O Hf O O O O O O O Hf Hf Hf Hf O O O O O Hf O O Hf Hf O O Hf Hf O O Hf Hf O Hf Hf O O O O Cs Tl Tl Cs Tl O Cs Tl Cs O", "tags": "000111011101001011000011101100111010001100010100101011000010011110001111122112112121112111222211122221122222211211121122211122222212112112111221111111111111", "positions_angstrom": [[0.65, 7.372, 8.764], [7.923, 1.244, 8.993], [8.606, 9.774, 5.98], [2.266, 3.563, 12.668], [3.886, 7.849, 9.694], [8.218, 6.577, 9.989], [7.054, 9.508, 6.422], [5.862, 1.533, 12.079], [7.924, 2.848, 9.352], [4.65, 5.428, 12.811], [3.577, 5.791, 7.355], [6.545, 7.61, 12.301], [9.646, 9.429, 8.288], [1.666, 3.479, 5.428], [9.034, 7.959, 10.26], [0.365, 2.667, 7.526], [1.049, 5.558, 14.216], [1.672, 6.702, 10.977], [6.63, 6.561, 7.158], [2.725, 1.775, 7.049], [2.504, 6.864, 6.756], [7.392, 6.573, 8.602], [2.291, 2.894, 11.18], [1.617, 1.408, 11.413], [5.4, 2.83, 11.312], [6.426, 0.661, 8.73], [5.334, 10.512, 9.786], [10.228, 4.2, 10.641], [10.016, 9.482, 6.719], [9.395, 3.806, 5.655], [9.196, 2.977, 10.339], [9.393, 5.445, 10.007], [5.511, 8.652, 11.554], [0.58, 0.2, 6.536], [3.84, 2.81, 10.707], [1.262, 1.297, 7.539], [8.175, 3.65, 7.968], [7.003, 2.709, 5.729], [6.491, 3.202, 10.083], [3.99, 5.782, 11.377], [0.353, 3.848, 6.379], [1.536, 0.612, 8.968], [5.041, 6.431, 7.446], [3.148, 9.945, 10.931], [3.737, 4.37, 6.609], [4.169, 5.08, 15.853], [5.783, 1.675, 6.038], [3.136, 2.977, 6.044], [10.32, 4.418, 12.243], [4.432, 2.27, 5.311], [7.576, 8.449, 13.15], [7.929, 3.869, 6.382], [3.03, 6.464, 10.204], [1.751, 0.096, 10.472], [6.676, 9.743, 7.995], [6.801, 7.912, 6.253], [5.627, 1.62, 7.672], [6.175, 0.134, 5.596], [3.827, 5.263, 14.229], [0.434, 5.36, 6.996], [0.163, 8.031, 6.303], [10.306, 8.56, 9.473], [0.572, 9.473, 10.59], [5.416, 4.024, 12.469], [5.653, 6.631, 13.248], [0.928, 6.899, 7.209], [2.892, 5.455, 8.786], [7.207, 5.324, 6.271], [4.511, 9.205, 10.411], [0.953, 4.166, 13.422], [1.237, 3.718, 10.221], [5.726, 4.648, 15.92], [1.707, 1.416, 20.289], [1.722, 0.998, 22.456], [10.466, 9.103, 24.466], [4.596, 5.0, 19.311], [10.355, 4.813, 15.848], [3.469, 2.414, 22.94], [10.521, 7.551, 20.733], [7.405, 4.829, 20.181], [6.97, 1.044, 24.411], [0.23, 10.256, 20.234], [10.467, 7.663, 22.943], [6.976, 10.169, 20.06], [7.312, 2.303, 20.766], [8.446, 6.487, 20.355], [5.217, 8.777, 22.653], [3.529, 7.747, 20.766], [1.682, 8.824, 20.418], [7.079, 3.336, 18.318], [5.218, 10.25, 24.041], [8.729, 6.249, 22.457], [3.468, 1.045, 24.413], [8.715, 8.775, 22.655], [5.798, 3.473, 19.91], [3.228, 2.696, 20.676], [8.554, 5.092, 15.222], [6.964, 9.103, 24.469], [5.218, 3.529, 22.649], [6.97, 6.294, 24.412], [5.218, 5.0, 24.04], [0.378, 6.488, 18.706], [7.446, 2.172, 15.523], [10.471, 6.294, 24.416], [3.468, 6.295, 24.414], [3.469, 9.105, 24.467], [8.729, 0.997, 22.457], [1.72, 6.247, 22.457], [10.47, 1.043, 24.414], [3.697, 6.72, 18.809], [1.894, 7.928, 18.642], [8.719, 3.526, 22.654], [3.224, 3.912, 16.481], [9.972, 5.06, 19.86], [0.377, 3.183, 14.577], [1.718, 8.776, 22.656], [1.668, 2.142, 18.448], [7.466, 3.822, 16.424], [3.467, 7.665, 22.942], [6.966, 7.664, 22.943], [1.719, 10.25, 24.042], [5.064, 8.222, 18.658], [6.835, 7.671, 20.847], [4.775, 2.408, 18.562], [5.223, 1.002, 22.456], [10.47, 3.853, 24.464], [8.719, 10.249, 24.042], [6.967, 3.854, 24.466], [1.721, 3.526, 22.652], [1.721, 4.999, 24.041], [8.76, 11.029, 20.42], [3.471, 3.854, 24.466], [8.935, 7.17, 18.589], [3.083, 3.516, 18.499], [6.968, 2.416, 22.941], [2.095, 5.306, 18.786], [0.393, 6.456, 16.735], [8.722, 4.999, 24.041], [5.399, 9.024, 20.38], [10.262, 2.3, 20.764], [8.896, 3.414, 19.443], [10.47, 2.413, 22.94], [5.22, 6.25, 22.455], [9.479, 3.829, 17.398], [8.852, 1.411, 18.717], [2.976, 10.325, 20.162], [4.415, 1.777, 14.584], [6.442, 0.741, 17.658], [0.154, 7.418, 12.625], [2.273, 8.142, 15.376], [8.011, 3.163, 13.248], [7.186, 6.529, 11.218], [10.318, 0.903, 16.409], [7.978, 10.549, 12.073], [7.111, 7.642, 16.156], [3.956, 6.428, 16.748]]}, "run_times": ["melt and quench of 2 cells with the learned potential PET-MAD, 64 runs (156 atoms): 1,880 to 4,487 s each on 4 vCPUs (AMD EPYC, Intel Xeon).", "r²SCAN relaxation, 124 runs (156 atoms): 123 to 1,184 s each on 16 vCPUs (AMD EPYC, Intel Xeon).", "HSE06 single point, 4 runs (156 atoms): 455 to 1,571 s each on 16 vCPUs (AMD EPYC, Intel Xeon)."]}